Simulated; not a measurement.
{"formula": "C20H12Cl2HgN2", "space_group": "P2/c", "property": "spin–orbit splittings at the band edges", "method": {"name": "r²SCAN with spin–orbit coupling", "program": "dft", "known_error": "In our tests on 11 semiconductors with no atom heavier than tellurium, r²SCAN's split-off energies were typically 5% under the measured ones (in Carrier and Wei, arXiv:cond-mat/0403409), while its gaps are usually too narrow, and its spin splittings have had only one test against measurement (Sakano et al., arXiv:1205.3005)."}, "notes": ["The bands, and so the gap, were made self-consistent with spin–orbit coupling, with no atom moved.", "The crystal has an inversion, which with time reversal keeps every level twofold, so no band's spins are split.", "Coordinates of k are in the reciprocal axes of the conventional cell.", "The remaining notes are on the crystal's structure and ground state.", "The gap in r²SCAN+rVV10 is typically 20 to 30% too narrow, by our tests."], "structure": {"cell": {"a": 12.315, "b": 4.771, "c": 15.247, "beta": 98.98}, "sites": [["N", "4g", 0.1241, 0.2049, 0.1925], ["H", "4g", 0.0368, 0.2181, 0.0658], ["H", "4g", 0.1501, 0.1488, 0.5063], ["H", "4g", 0.2202, 0.1708, 0.3151], ["H", "4g", 0.3202, 0.1591, 0.9188], ["H", "4g", 0.3434, 0.197, 0.7665], ["H", "4g", 0.4283, 0.2068, 0.3532], ["Hg", "2e", 0, 0.5322, 0.25], ["C", "4g", 0.105, 0.1186, 0.108], ["C", "4g", 0.168, 0.0838, 0.575], ["C", "4g", 0.2086, 0.0935, 0.2473], ["C", "4g", 0.2561, 0.2035, 0.6322], ["C", "4g", 0.2763, 0.1091, 0.7203], ["C", "4g", 0.3222, 0.4107, 0.6014], ["C", "4g", 0.3778, 0.4119, 0.0728], ["C", "4g", 0.3992, 0.0883, 0.9532], ["C", "4g", 0.4395, 0.2055, 0.0366], ["C", "4g", 0.459, 0.1142, 0.4172], ["Cl", "4g", 0.1117, 0.3743, 0.8894]], "relaxed_in": "r²SCAN+rVV10", "starting_structure": "a measured one from the Crystallography Open Database"}, "values": {"r²SCAN_gap_without_the_coupling_eV": 2.26, "r²SCAN_gap_with_the_coupling_eV": 2.26, "valence_top_at": "zone-boundary point k = (0, 0.5, 0)", "conduction_bottom_at": "Γ", "valence_spin_splitting_meV": 0, "valence_spin_splitting_coefficient_α_eV_Å": 0, "conduction_spin_splitting_meV": 0, "conduction_spin_splitting_coefficient_α_eV_Å": 0}, "ground_state": {"method": "r²SCAN+rVV10", "program": "dft", "energy_above_hull_meV_per_atom": 339, "magnetic_order": "none"}, "notes_on_the_results": {"notes": ["Without the coupling, neither edge is a threefold level that lies clear of the other bands, so no split-off energy is given."]}, "run_times": {"this_property": ["r²SCAN single point, 2 runs (74 atoms): 11 s (12 k-points) and 18 s (48 k-points) on 16 vCPUs (AMD EPYC).", "r²SCAN single point with band energies, 2 runs (74 atoms, 12 k-points): 19 s (bands at 21 k-points) and 24 s (bands at 41 k-points) on 16 vCPUs (AMD EPYC).", "r²SCAN+SOC single point with band energies (74 atoms, 12 k-points, with a search for the band edges over many further k-points): 58 s on 16 vCPUs (AMD EPYC).", "Together these used 35 vCPU-minutes."]}}